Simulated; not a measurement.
{"formula": "CsLi(NH2)2", "space_group": "P6_222", "property": "band gap under pressure", "method": {"name": "r²SCAN, from cells of slightly less and more volume with the shape and atoms relaxed, at 0 K", "program": "dft", "known_error": "In our tests of r²SCAN on nine mostly stiff crystals without moments, the gap's dE/d ln V was on average 1.0 eV from the measured one and its dE/dP 7 meV per GPa, though a soft crystal's error per GPa can be many times that."}, "notes": ["The remaining notes are on the crystal's structure and ground state.", "The gap in r²SCAN is typically 20 to 30% too narrow, by our tests."], "values": {"gap_slope_with_pressure_meV_per_GPa": 176, "gap_slope_with_log_volume_eV": -3.52, "least_direct_gap_slope_with_log_volume_eV": -3.71, "hydrostatic_bulk_modulus_GPa": 20.0}, "structure": {"cell": {"a": 6.319, "c": 8.3}, "sites": [["Cs", "3c", 0.5, 0, 0], ["Li", "3b", 0, 0, 0.5], ["N", "6i", 0.1439, 0.2878, 0], ["H", "12k", 0.0957, 0.4039, 0.052]], "relaxed_in": "r²SCAN", "starting_structure": "a calculated one from the Materials Project"}, "ground_state": {"method": "r²SCAN", "program": "dft", "energy_above_hull_meV_per_atom": 0, "band_gap_eV": 2.86, "magnetic_order": "none"}, "notes_on_the_results": {"notes": ["With 2% less and more volume (steps of 0.02 in ln V), and the shape and atoms relaxed, the pressure changes by +0.43 and −0.37 GPa, which is a bulk modulus of 20.0 GPa. Each 1% of volume changes a by 0.41% and c by 0.18%.", "The r²SCAN gap changes by +70 meV when squeezed and by −71 meV when stretched, so dE/d ln V is −3.52 eV and dE/dP is 176.1 meV per GPa.", "The least direct gap changes by +74 meV when squeezed and by −75 meV when stretched, so its dE/d ln V is −3.71 eV and its dE/dP is 185.5 meV per GPa."]}, "run_times": {"this_property": ["r²SCAN relaxation in a fixed cell, 5 runs (24 atoms, 180 k-points): from 8 s (1 step) to 16 s (4 steps) on 16 vCPUs (AMD EPYC), summing to 61 s.", "r²SCAN single point with band energies, 3 runs (24 atoms, 48 k-points, bands at 30 k-points): 8 to 10 s each on 16 vCPUs (AMD EPYC), summing to 26 s.", "Together these used 23 vCPU-minutes."]}}